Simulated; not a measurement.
{"step": "TaF5* + SiH3* → TaF4* + SiH3F*", "face": "TaSi₂(10-12)", "about": "Part of a network of reactions for the thermal atomic layer deposition of TaSi2 on itself. The slab was cut from the crystal at rev-vdW-DF2's lattice (a = 4.800, c = 6.586 Å), and is 7.6 Å thick, with its lowest 52% of atoms held and Si outermost. In rev-vdW-DF2 it had the lowest surface energy of 24 endings of 6 low-index faces that aren't polar, each in its smallest cell, at chemical potentials midway between those of the film's equilibria with its two neighbouring solids. In rev-vdW-DF2's tests of this slab with Cl, CO and an adatom, a finer k-mesh than the energies' moved an energy of adsorption by up to 0.009 eV (0.6%), a wider cell (where the site was the same) by 0.01 eV (0.7%), and more held layers by 0.06 eV (3.8%), where the percentages are of those energies' mean size.", "method": "Plane-wave PAW DFT in our DFT code. rev-vdW-DF2 made the structures and vibrations, from starts that learned potentials proposed, and r²SCAN+rVV10, optB88-vdW and RPBE are single points on those structures. optB88-vdW is close kin to rev-vdW-DF2, so their agreement shows little, and RPBE has no dispersion, so it binds large fragments too weakly. A star marks what is adsorbed. Each fragment is alone in its cell on a clean face, where a film that grows is crowded and rough. Energies are electronic, with no zero-point energy unless they say so. The slab is Ta27Si60, with its lowest 45 atoms held, in a cell of 1.53 nm² by 25 Å, with a dipole correction. Its k-mesh is 2×2 shifted for structures and 3×3 shifted for energies, which are extrapolated from a Gaussian smearing of 0.2 eV. Each energy had a search for lower electronic states. rev-vdW-DF2's also tested for a magnet, and the other methods have spin only where it found one. Wavenumbers are with the slab held still, so by the reduced mass the stretch of a bond to one of its atoms is too low, by up to about half where that atom is much the lighter. Reactants and products are each at their lowest found, and apart, from runs that aren't among those timed here. For a metal complex that any cycle doses, a whole silane, H2, O2, O3 and N2O, that is only among the forms in which it lands from the gas. Atoms count as bonded within 1.22 times the sum of their covalent radii plus 0.1 Å, and hollows of different stacking aren't told apart.", "search": "The learned potential PET-MAD began 18 scans and 40 guesses with the bonds half made, and refined the lowest, which it also tried at 24 other places. Another learned potential climbed from 32 copies of the lowest tops. DFT tried 1 of the lowest paths, and a lower one may exist. Moves between sites and conformers are taken to be faster than the step. One calculator jumped between all these structures, which is the likely cause of any warning on its trajectory's energy.", "known_errors": ["Against 15 barriers of small molecules on Ru, Rh, Ir and NiAl, derived from measurements (three are those of functionals that match molecular beams, one of them RPBE), the mean absolute error was 0.41 eV (46% of the mean size) in rev-vdW-DF2, 0.50 (55%) in r²SCAN+rVV10, 0.35 (39%) in optB88-vdW and 0.16 (18%) in RPBE. On average rev-vdW-DF2 put the 7 from the gas 0.56 eV (77%) too low, the 5 splittings on the surface 0.29 eV (31%) too low and the 3 recombinations 0.28 eV (22%) too high. In rev-vdW-DF2, 29 differences between them of over 0.2 eV (0.87 on average) were 58% off, and 86% had the right sign. So rev-vdW-DF2 missed our pass mark (0.2 eV and 25%, with differences under 50% off and 85% right in sign). RPBE met it. Trends between faces are barely tested. No measured case had a halogen, a precursor or a large ligand, or was on Mo or a silicide.", "In all 26 whole reactions that were checked against tabulated enthalpies (of metal halides, carbonyls and RuO₄), all four methods put the way from the gaseous precursor to the film too far uphill, by a mean 1.6 to 1.9 eV a molecule (47% to 57% of the mean size). Their spread doesn't show this error, and how it's shared among the steps is unknown.", "A random 162 steps were searched again on PET-MAD alone, about three times as hard and from another seed. In rev-vdW-DF2 its top was over 0.1 eV lower (about 14% of a typical barrier) in 24, and that much higher in 11. Only 10 of the lower ones were converged saddles that lead to the products, and those were at most 0.5 eV lower.", "As a test of the program alone, VASP made r²SCAN+rVV10 single points on the same structures for 1099 steps of smaller fragments without spin. Its barriers differed from our DFT code's by a mean 0.004 eV (0.6% of their mean size), and by at most 0.03."], "outcome": "The top is a saddle that was converged on DFT's forces, with a negative curvature along its mode. DFT relaxations from its two sides gave the structures before and after it. Those could stop at 0.05 eV/Å, so either may be a shelf and no true minimum. It's the highest point of a path of several stages, not all of which DFT followed.", "top_above_the_reactants_eV": {"rev-vdW-DF2": 0.64, "r²SCAN+rVV10": 0.66, "optB88-vdW": 0.78, "RPBE": 0.82, "range": "0.18 eV, 25% of their mean size (0.14 eV without RPBE)"}, "reaction_energy_eV": {"rev-vdW-DF2": -0.38, "r²SCAN+rVV10": -0.41, "optB88-vdW": -0.2, "RPBE": -0.25, "range": "0.21 eV, 68% of their mean size (0.21 eV without RPBE)", "signs": "agree"}, "rates": {"about": "By transition-state theory, at kT/h over the highest in free energy of the top and the two sides, with no tunnelling, diffusion or count of equivalent paths. Where two fragments meet, a constant is per site, and is to be multiplied by both coverages. The adsorbate's atoms vibrate harmonically on a rigid slab, with imaginary modes and those under 50 cm⁻¹ raised to that, which understates the entropy of what is loosely bound.", "°C": [200, 300, 400], "forward": {"rev-vdW-DF2_zero_point_change_to_the_top_eV": 0.0, "rev-vdW-DF2_prefactor_over_the_top_at_300_°C_per_s": "7.0e+11", "log10_rate_constant_per_s": {"rev-vdW-DF2": [5.1, 6.2, 7.0], "r²SCAN+rVV10": [4.8, 6.0, 6.9], "optB88-vdW": [3.5, 4.9, 5.9], "RPBE": [3.1, 4.6, 5.7], "range": [2.0, 1.6, 1.3], "range_without_RPBE": [1.6, 1.3, 1.1]}}, "backward": {"rev-vdW-DF2_zero_point_change_to_the_top_eV": -0.01, "rev-vdW-DF2_prefactor_over_the_top_at_300_°C_per_s": "5.7e+12", "log10_rate_constant_per_s": {"rev-vdW-DF2": [2.1, 3.9, 5.3], "r²SCAN+rVV10": [1.6, 3.5, 4.9], "optB88-vdW": [2.4, 4.2, 5.5], "RPBE": [1.4, 3.4, 4.8], "range": [1.0, 0.8, 0.7], "range_without_RPBE": [0.8, 0.7, 0.6]}}}, "in_rev-vdW-DF2": {"apart": {"TaF5*": "Ta to 1 Si; F to 1 Ta", "SiH3*": "Si to 1 Si and 1 Ta; H to 1 Ta", "TaF4*": "Ta to 1 Si and 1 Ta; F to 1 Si", "SiH3F*": "Si to 1 Si and 2 Ta; H to 1 Ta (×2)"}, "along_the_path": {"before": {"eV_against_the_top_on_the_structures_mesh": -0.28, "parting_Ta1–F4_Å": 2.27, "forming_F4–Si7_Å": 1.74, "bonded": "Ta to 1 Si; F to 1 Ta; Si to 1 Si and 2 Ta; H to 1 Ta (×2)"}, "top": {"eV_against_the_top_on_the_structures_mesh": 0.0, "parting_Ta1–F4_Å": 3.36, "forming_F4–Si7_Å": 1.63, "bonded": "Ta to 1 Si and 2 Ta; F to 1 Ta; Si to 1 Si and 2 Ta; H to 1 Ta (×2)"}, "after": {"eV_against_the_top_on_the_structures_mesh": -0.53, "parting_Ta1–F4_Å": 4.21, "forming_F4–Si7_Å": 1.63, "bonded": "Ta to 2 Si and 2 Ta; F to 1 Ta; Si to 1 Si and 2 Ta; H to 1 Ta (×2)"}}, "at_the_top": {"bonds_to_the_slab_Å": {"Ta1–Si(s)": [2.59], "Ta1–Ta(s)": [3.41, 3.57], "F5–Ta(s)": [2.37], "Si7–Si(s)": [2.58], "Si7–Ta(s)": [2.67, 2.75], "H8–Ta(s)": [1.88], "H10–Ta(s)": [1.91]}, "own_bonds_Å": {"Ta1–F2": 1.86, "Ta1–F3": 1.87, "Ta1–F5": 2.01, "Ta1–F6": 1.88, "F4–Si7": 1.63, "Si7–H8": 1.72, "Si7–H9": 1.49, "Si7–H10": 1.67}, "bader_charge_e": -0.67, "bader_charges_e": {"Ta1": 2.55, "F2": -0.6, "F3": -0.64, "F4": -0.88, "F5": -0.76, "F6": -0.65, "Si7": 2.06}, "work_function_eV": {"clean": 4.94, "with_it": 5.17}, "d_band_centre_of_the_bonded_atoms_when_clean_eV": 0.62, "largest_move_of_a_slab_atom_Å": 0.22, "wavenumbers_cm-1": "45i 25 42 76 91 98 106 124 130 162 197 209 214 233 270 271 438 519 572 616 642 659 707 772 795 1046 1276 1452 1517 2141", "structure_Å": "Ta1 0.00 0.00 2.10; F2 -0.19 1.38 3.33; F3 1.50 -0.67 3.00; F4 1.34 3.08 2.08; F5 -1.53 0.91 1.16; F6 -1.07 -1.47 2.56; Si7 2.66 3.59 1.27; H8 1.98 5.07 0.73; H9 3.49 4.19 2.35; H10 3.50 2.15 1.21; Ta(s) -0.97 1.19 -1.13; Ta(s) 0.41 -1.71 -0.82; Si(s) 1.39 0.62 0.00; Ta(s) 2.28 4.75 -1.10; Ta(s) 3.65 1.92 -0.68; Si(s) 4.76 4.34 -0.03"}}, "run_times": ["a search for a fragment's poses with the learned potential PET-MAD (93 atoms): 420 s on 16 vCPUs (AMD EPYC).", "a search for a step's saddles with the learned potential PET-MAD (97 atoms): 1,618 s on 16 vCPUs (AMD EPYC).", "rev-vdW-DF2 search for a saddle and its ends in our DFT code, with the learned potential PET-MAD choosing the steps (97 atoms): 501 s on 16 vCPUs (AMD EPYC).", "rev-vdW-DF2 relaxation of a slab in our DFT code (87 atoms): 36 s on 16 vCPUs (AMD EPYC).", "rev-vdW-DF2 single point on a slab in our DFT code, with a search for lower electronic states, 3 runs (87 to 97 atoms): 24 to 328 s each on 16 vCPUs (AMD EPYC).", "r²SCAN+rVV10 single point on a slab in our DFT code, with a search for lower electronic states, 2 runs (87 to 97 atoms): 135 to 187 s each on 16 vCPUs (AMD EPYC).", "optB88-vdW single point on a slab in our DFT code, with a search for lower electronic states, 2 runs (87 to 97 atoms): 43 to 62 s each on 16 vCPUs (AMD EPYC).", "RPBE single point on a slab in our DFT code, with a search for lower electronic states, 2 runs (87 to 97 atoms): 48 to 54 s each on 16 vCPUs (AMD EPYC).", "searches for saddles and their ends with a learned potential, and not DFT (97 atoms): 21 s on one shared H100.", "rev-vdW-DF2 force constants of an adsorbate by finite differences in our DFT code, 2 runs (97 atoms): 522 to 530 s each on 16 vCPUs (AMD EPYC)."]}